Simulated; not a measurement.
{"formula": "BeGeAsP", "space_group": "Cc", "property": "surface energy and band edges", "of": {"face": "(1 1 0)", "terminations": ["half a plane of As, with Be at 0.67 Å beneath it as cut", "half a plane of As, with Be at 0.60 Å beneath it as cut"]}, "method": {"name": "r²SCAN on a slab, with HSE06 for the band edges that are marked so", "program": "dft", "known_error": "In our tests on ten faces, ionisation energies were on average 0.4 eV off in HSE06 and 0.8 in r²SCAN, and up to 1.1 and 1.7 too low (MgO), and seven faces' affinities 0.3 and 0.4 eV off on average, and up to 0.9 and 1.2; the surface energy is untested."}, "notes": ["The band edges are the crystal's own, and leave out the face's states in the gap, which either side may hold.", "The cut leaves half of one plane on each side, and a face that ends in a whole plane can have very different values.", "The cut breaks 6.4 Be–As (2.26 Å), 3.2 Be–P (2.18 Å) and 3.2 Ge–As (2.42 Å) bonds per nm², for the two new faces together.", "The slab's two sides differ, so its energy and stress are their means, and any pair of numbers is in the order of the terminations.", "The slab is bare and stoichiometric. A learned potential (PET-OMat) chose its cut and starting positions, from which r²SCAN relaxed it, with its middle held. A reconstruction may have been missed."], "structure": {"cell": {"a": 7.485, "b": 7.485, "c": 6.491, "beta": 125.17}, "sites": [["Be", "4a", 0, 0.1336, 0], ["Ge", "4a", 0.0134, 0.3802, 0.5], ["As", "4a", 0.1179, 0.1106, 0.7502], ["P", "4a", 0.1448, 0.3625, 0.2499]], "relaxed_in": "r²SCAN", "starting_structure": "a calculated one from the Open Quantum Materials Database", "slab": {"atoms": 80, "thickness_A": 23.7, "surface_cell": {"a": 6.49, "b": 9.91, "gamma": 102.7}}}, "values": {"mean_surface_energy_J_per_m2": 1.12, "ionisation_energy_eV": [4.89, 4.67], "electron_affinity_eV": [3.92, 3.7], "ionisation_energy_hse06_eV": [5.09, 4.86], "electron_affinity_hse06_eV": [3.71, 3.47], "empty_surface_states_below_conduction_bottom_eV": 0.68, "mean_tensile_surface_stress_averaged_over_directions_N_per_m": 2.8, "outer_atoms_move_out_from_slab_middle_A": [{"As": -0.1}, {"As": -0.01}]}, "ground_state": {"method": "r²SCAN", "program": "dft", "energy_above_hull_meV_per_atom": 3, "magnetic_order": "none"}, "notes_on_the_results": {"notes": ["Another cut of this face gives 1.21 J/m², as the mean of its two sides.", "The remaining notes are on the crystal's structure and ground state.", "At its size, the gap in r²SCAN is typically 20 to 40% too narrow, by our tests, and can be under half the real one."]}, "run_times": {"this_property": ["The learned potential PET-OMat, first guess at the structure, which DFT may not use (8 atoms): 9 s on 4 vCPUs (Intel Xeon).", "The learned potential PET-OMat, screening and relaxations of candidate slabs, 3 runs (at most 128 atoms): from 49 s (1 face) to 2.8 min (14 faces) on 16 vCPUs, summing to 4.7 min.", "r²SCAN relaxation in a fixed cell, 2 runs (24 atoms, 16 k-points, cell with vacuum, 4 steps): 95 s to 1.7 min each on 4 vCPUs.", "r²SCAN single point, 4 runs: from 19 s (8 atoms, 225 k-points) to 97 s (24 atoms, 25 k-points, cell with vacuum) on 4 vCPUs, summing to 3.8 min.", "r²SCAN relaxation in a fixed cell, 9 runs (cell with vacuum): from 22 s (24 atoms, 20 k-points, 7 steps) to 1.9 min (80 atoms, 12 k-points, 8 steps) on 16 vCPUs (AMD EPYC), summing to 8.4 min.", "r²SCAN single point, 22 runs: from 12 s (24 atoms, 16 k-points, cell with vacuum) to 4.2 min (80 atoms, 54 k-points, cell with vacuum) on 16 vCPUs, summing to 20 min.", "r²SCAN single point, 4 runs: from 15 s (8 atoms, 252 k-points) to 20 s (8 atoms, 240 k-points) on 4 vCPUs (AMD EPYC), summing to 74 s.", "r²SCAN single point with band energies, 4 runs (cell with vacuum): from 52 s (40 atoms, 25 k-points, bands at 20 k-points) to 2.3 min (80 atoms, 15 k-points, bands at 17 k-points) on 16 vCPUs (AMD EPYC), summing to 5.7 min.", "r²SCAN single point with band energies, 2 runs (8 atoms, bands at 1 k-point): 9 s (5×5×5 k-mesh) and 11 s (128 k-points) on 4 vCPUs (AMD EPYC).", "HSE06 single point with band energies (8 atoms, 5×5×5 k-mesh, bands at 4 k-points): 21 s on 16 vCPUs (AMD EPYC).", "HSE06 single point, 5 runs (cell with vacuum): from 33 s (24 atoms, 9 k-points) to 2.9 min (24 atoms, 16 k-points) on 16 vCPUs, summing to 8.8 min.", "Together these used 13 vCPU-hours.", "These runs were for 6 cuts of its faces together."]}}